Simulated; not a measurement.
{"formula": "FeB2O4", "space_group": "P-1", "property": "band gap", "method": {"name": "HSE06, without phonons or spin–orbit coupling", "program": "dft", "known_error": "In our tests on 44 magnetic insulators of 3d metals, HSE06 missed the measured gap, mostly an edge of absorption, by 0.7 eV on average, and was usually too wide."}, "notes": ["Whether the gap is direct is judged in the zone of the magnetic cell, which is twice as large as the crystal's primitive cell and folds its bands.", "Excitations within a partly filled d shell can absorb light far below this gap.", "The remaining notes are on the crystal's structure and ground state.", "r²SCAN+U can choose the wrong magnetic order, or give one to a crystal that really has none."], "values": {"band_gap_eV": 3.98, "gap_type": "indirect, but nearly direct", "least_direct_gap_eV": 4.0, "sizes_of_the_largest_moments_within_atomic_spheres_μB": {"Fe": 3.49}}, "structure": {"cell": {"a": 4.434, "b": 5.5, "c": 5.657, "alpha": 120.13, "beta": 89.89, "gamma": 105.55}, "sites": [["Fe", "2i", 0.255, 0.5054, 0.1626], ["B", "2i", 0.121, 0.1231, 0.4184], ["B", "2i", 0.3775, 0.8759, 0.797], ["O", "2i", 0.0215, 0.2059, 0.6975], ["O", "2i", 0.0374, 0.7812, 0.728], ["O", "2i", 0.462, 0.2177, 0.4403], ["O", "2i", 0.4789, 0.7933, -0.0043]], "relaxed_in": "r²SCAN+U (U = 2.5 eV on Fe)", "starting_structure": "a calculated one from the Materials Project"}, "ground_state": {"method": "r²SCAN+U", "program": "dft", "energy_above_hull_meV_per_atom": 17, "band_gap_eV": 3.29, "magnetic_order": "antiferromagnetic"}, "run_times": {"this_property": ["HSE06 single point with band energies (28 atoms, 36 k-points, bands at 8 k-points, spin-polarised): 79 s on 16 vCPUs (AMD EPYC)."]}}